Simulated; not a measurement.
{"title": "Selective deposition: Mo(PhEt)₂ [bis(ethylbenzene)molybdenum] on a layer of the inhibitor SiMe₂(NMe₂)₂ [bis(dimethylamino)dimethylsilane] on bare W(110)", "layer": {"each_molecule_binds_by": "SiMe₂(NMe₂)₂ → SiC₄H₁₂N* + C₂H₆N*", "molecules_in_the_full_cell": 2, "molecules_per_nm2": 1.3, "note": "The layer is taken as given here, whether or not it would form and last at a process's temperature."}, "notation": "A star marks what is bound to the surface, and an inhibitor's group is written as its formula in square brackets.", "series": [{"series": "Selective deposition: Mo(PhEt)₂ [bis(ethylbenzene)molybdenum] on a layer of SiMe₂(NMe₂)₂ [bis(dimethylamino)dimethylsilane] on each surface", "what_changes": "the surface"}, {"series": "Selective deposition: each precursor on a layer of SiMe₂(NMe₂)₂ [bis(dimethylamino)dimethylsilane] on bare W(110)", "what_changes": "the precursor"}, {"series": "Selective deposition: Mo(PhEt)₂ [bis(ethylbenzene)molybdenum] on a layer of each inhibitor on bare W(110)", "what_changes": "the inhibitor"}], "method": {"slab": "The slab was cut from the bulk crystal, with 4 atomic layers. The lowest 2 are held at the bulk's places. Its pattern was then repeated in a wider cell. Learned potentials proposed the layer's packing. For this record DFT relaxed all but the 42 held atoms of the slab's 138 (W₈₄Si₂C₁₂H₃₆N₄), in a periodic cell of 12.94 by 12.94 Å at 118° (1.48 nm²) that is 30 Å high. Those atoms and that height are the full layer's.", "dft": "Plane-wave PAW DFT, with a cutoff of 510 eV (around which the plane waves fade out), a 2×2 mesh of k-points shifted from Γ by 0.5 and 0.5 of a step, Gaussian smearing of 0.2 eV and a dipole correction. Each gas is one molecule in a box, at the same cutoff. Structures were converged on r²SCAN+rVV10's own forces, to 0.05 eV/Å, or at worst 0.1, unless a doubt says otherwise, by our optimiser, in which a learned potential only chooses the next point. Each energy is then a single point with a search for lower electronic states, magnetic ones included. The values in optB88-vdW and rev-vdW-DF2 are such single points on r²SCAN+rVV10's structures, and not those methods' own minima or saddles.", "search": "The structures were proposed by the potential PET-MAD (PET-MAD-S 1.6, learned from r²SCAN without spin), with D3(BJ) added. For binding, the whole precursor was dropped on the layer from up to 32 starts, and the lowest were briefly annealed with the layer. A reaction's own start counts as bound too, unless the potential's way in to it has a hump that would hinder it. A lower start behind such a hump is noted, or listed as a reaction if it binds by over 1.8 eV. Each search's energies count from the lowest, in DFT, of a few forms of the layer alone, among them any lower one that it had itself made. These reactions were searched, unless a note says otherwise: the sort that is fastest on the clean face and up to two others, at the roomiest places that the layer leaves, and the likeliest of a few sorts of attack on the inhibitor. For each, the precursor was lowered into the layer from up to 32 starts, held with its bonds half made, and annealed. The lowest structures were climbed to saddles, or scanned along those bonds. Where the top was low, the precursor was also drawn back out by stages, to look for a higher point on its way in. DFT then converged the best path's top and its products, but didn't follow the path between them. A saddle has a negative curvature in DFT along the reacting bonds, and may have soft unstable motions besides. Where none was reached, the top is a structure that springs held, without the springs' energy, which can lie above or below the true saddle. Where the way in has a top too, the values are for the one whose free energy at 500 K is estimated to be higher, and each rate takes whichever is higher by its own method and temperature. A second learned potential also annealed some of the best structures, and its structure is used where DFT found that clearly lower. A lower pose or path, or another reaction altogether, may exist.", "states": "All of these are r²SCAN+rVV10's, unless a key names another method. An atom's number is its place in the cell, and a bonded neighbour is any atom within about 1.3 times the sum of the covalent radii, which at a saddle can be a mere contact. Energies count from the surface before the step, with any arriving gas far away. The dipole is the whole cell's, and is positive where its positive end is on top. The room above a site is the mean distance to the inhibitors' nearest heavy atom from points 1.5, 3 and 4.5 Å above it, each counted up to 6 Å. Positions are those of the precursor and the atoms that hold it, with the vacuum along +z.", "rates": "Rates are by transition-state theory, from each named method's energies on r²SCAN+rVV10's structures, with a value for each temperature. The spread is the range of the methods' logarithms. rev-vdW-DF2 and optB88-vdW are close kin, so their agreement shows little. Gases are ideal, with their translation, rigid rotation, symmetry number and spin. Estimated vibrations come from a rule of ours, which turns a gas's rigid motions into soft vibrations and is fitted to calculated ones, so their prefactors are only typical ones. On 919 calculated states, most of them outside that fit, it misses the free energy's thermal part by 12% on average (about 13-fold in a rate at 280 °C), and by far more with bulky ligands, so it's shifted to match a like calculated state where there is one. For a bulky precursor that is bonded or reacting on an insulator's layer, that shift instead comes from fits of ours to how tightly its structure is held, made on about 4,000 calculated states. With each face left out in turn, they miss those states' thermal part by 5% on average (about threefold in a rate at 250 °C). They're less sure in the most crowded states, and at a top that is no saddle. On a conductor's layer the same fits are used, and are less sure, since they were made on insulators. They're corrected there by half of their mean miss on the clean face, for that precursor or else for others. Every site is taken to cover 0.2 nm², to match the calculated one, to ignore its neighbours and to trap each molecule that strikes it while it's empty. Desorption follows from that by detailed balance. “At once” marks a constant over kT/h, about 10¹³ s⁻¹, where this theory fails and no spread is given. A reaction's rate is how fast an unreacted site is converted for good, if that were its only reaction. A product can fall back until its by-product leaves, or until a further step uses it up, which is assumed to take a second. Only the time that a site spends unreacted is counted, so a rate can exceed that step's. An H atom that splits off an arriving molecule on a metal is assumed not to return. The rate includes the wait for a molecule, so it can't exceed the collisions, and methods that all reach that limit may still differ on the barrier. Tunnelling, other conformers and a weakly bound molecule's free gliding are left out, so the spread isn't the whole error. These are single steps on an ideal face, and not rates of growth."}, "known_errors": ["This method's transition states missed our check against measurements: r²SCAN+rVV10 put 18 of 19, mostly of small molecules on silicon and metals, lower against the gas than experiments do, and was off by 0.38 eV on average (76% of their mean size, or 3.7 decades in a rate at 250 °C), and rev-vdW-DF2 by 0.30 eV (59%). A second check judged r²SCAN+rVV10's mean errors by pass marks that we fixed beforehand. Its measurements are mostly of small molecules, and its desorptions mostly of weakly bound ones, near 200 K. The 55 free-energy barriers to desorption from metals were 22% off, mostly too high, which passes, but is no better than guessing one value for all (rev-vdW-DF2 was 30% off, mostly too low, and misses). Without Au and Ag r²SCAN+rVV10's error is 32%, which would miss. The 31 on bare oxides and graphite were 18% off, which passes (rev-vdW-DF2 was 29% off, and misses). The 20 prefactors of desorption were 1.5 decades off, mostly too high, which only just passes, but is no better than guessing one value for all. The 16 free-energy barriers to a first reaction on metals were 26% off, mostly too low, which misses (rev-vdW-DF2 was 26% off, mostly too low, and misses). The 14 free-energy barriers to a layer's decomposition on metals were 51% off, mostly too high, which misses, and is no better than guessing one value for all (rev-vdW-DF2 was 50% off, and misses). The worst was four times too high, in a perfect layer that left its fragments no free site, and 3 more layers gave no value. The 10 chances that a precursor reacts at a collision were 4.2 decades off, too high in 8, which misses, and is no better than guessing one value for all (rev-vdW-DF2 was 4.0 decades off, too high in 8, and misses). About half of those references are our estimates from the dose that saturates a face, whereas the calculation is for its best site. The 12 chances that H₂ or CH₄ reacts at a collision with a metal were 1.6 decades off, too high in 12, which passes (rev-vdW-DF2 was 1.0 decades off, too high in 10, and passes). The 43 full layers' densities were 27% off, which misses. On metals the outcome was right for 42 of 43 molecules that react on heating, and 18 of 27 that leave whole, which misses. Another 5 of its slowest cases hadn't ended. No rate was checked for a precursor of Mo, Ru or Hf, on a native oxide, or for any precursor on a layer.", "The layer is one packing in a small periodic cell, on an ideal slab, and a missing molecule repeats in every cell. A real layer has a range of gaps, and boundaries and dirt, and can spread aside to make room. A co-reactant can also change it, as by hydrolysing a silane's remaining ligands. So these numbers don't say whether a real film grows. No barrier in a layer has been checked against a measurement.", "Forty cases on layers were searched again, from another seed and with twice the effort. In r²SCAN+rVV10, 76 bound states moved by 0.06 eV on average (5% of the binding), and three were lower by 0.2 to 0.9 eV. 126 reactions' tops moved by 0.15 eV (13% of their mean distance from the gas's level): 12 were lower by 0.2 to 1.3 eV, and 14 higher by 0.2 to 1.0. So the fastest rate at 250 °C moved over a hundredfold on 17 of 75 faces. Both searches share their potentials and their rules for sites, and can miss the same path.", "Outside the rates, energies are electronic ones, extrapolated to no smearing, with no zero-point, thermal or entropy terms and no spin–orbit coupling. They hold for this slab and coverage, and the slab's size wasn't varied for this case.", "These are calculated steps on ideal slabs, and no forecast of whether or where a film grows, even where the methods agree. A rule that we built on such steps called 22 of 50 published cases of selective deposition rightly (44%), where always saying “no selectivity” gets 25."], "on_the_full_layer": {"doubts": ["Some of these results are doubtful; see the notes after them."], "the_layer_alone": {"room_above_the_roomiest_site_Å": 2.9, "work_function_eV": 3.09, "dipole_e_Å": 1.61}, "binding": {"value": {"quantity": "adsorption energy of the whole precursor, which is negative where it binds", "eV": {"r²SCAN+rVV10": -0.82, "optB88-vdW": -0.98, "rev-vdW-DF2": -0.68}, "agreement": "The slab's 3 methods with dispersion agree on the sign, and span 0.30 eV, or 37% of r²SCAN+rVV10's value."}, "held_by": "no bond or hydrogen bond, going by distances", "shortest_distances_Å": {"its C to an inhibitor's H": 2.54}, "height_of_its_Mo_above_the_undisturbed_layer's_highest_heavy_atom_Å": 3.0, "bader_charge_of_the_bound_molecule_e": 0.05}, "reactions": [{"sort": "scission of one of its C–H bonds", "equation": "Mo(PhEt)₂ → C₁₆H₁₉Mo* + H*, by C–H scission", "outcome": "DFT converged a saddle, which in the learned potential leads from the whole precursor to the products.", "doubts": ["Some of these results are doubtful; see the notes after them."], "values": [{"quantity": "energy of the saddle, from the layer and the gas apart", "eV": {"r²SCAN+rVV10": 0.55, "optB88-vdW": 0.52, "rev-vdW-DF2": 0.71}, "agreement": "The slab's 3 methods with dispersion agree on the sign, and span 0.19 eV, or 35% of r²SCAN+rVV10's value."}, {"quantity": "barrier, from the bound precursor to the saddle", "eV": {"r²SCAN+rVV10": 1.37, "optB88-vdW": 1.51, "rev-vdW-DF2": 1.4}, "agreement": "The slab's 3 methods with dispersion span 0.14 eV, or 10% of r²SCAN+rVV10's value."}, {"quantity": "that top less the same reaction's on the clean face, each from its own reactants apart, in its own cell and at its own best site, which needn't be the same one", "eV": {"r²SCAN+rVV10": 4.87, "optB88-vdW": 3.96, "rev-vdW-DF2": 4.42}, "agreement": "The slab's 3 methods with dispersion agree on the sign, and span 0.91 eV, or 19% of r²SCAN+rVV10's value."}, {"quantity": "reaction energy with all the products on the surface, from the layer and the gas apart", "eV": {"r²SCAN+rVV10": -0.92, "optB88-vdW": -0.69, "rev-vdW-DF2": -0.56}, "agreement": "The slab's 3 methods with dispersion agree on the sign, and span 0.36 eV, or 39% of r²SCAN+rVV10's value."}], "states": [{"state": "the reaction's top", "energy_eV": 0.55, "lengths_Å": {"C140–H148": 1.5, "H148–W78": 2.27, "C140–W77": 2.48}, "height_of_its_Mo_above_the_undisturbed_layer's_highest_heavy_atom_Å": 3.1, "bonded_neighbours_Å": {"W77": "H148 1.82, C140 2.48, 10 W at 2.69 to 3.19", "W78": "N131 2.33, 10 W at 2.69 to 3.23", "C140": "H150 1.09, H149 1.10, C141 1.51, W77 2.48", "H148": "W77 1.82"}, "bader_charges_e": {"W77": 0.25, "W78": 0.3, "C140": -0.23, "H148": -0.14}, "work_function_eV": 2.89, "dipole_e_Å": 1.77}, {"state": "the products on the surface", "energy_eV": -0.92, "lengths_Å": {"C140–H148": 2.75, "H148–W78": 3.66, "C140–W77": 2.22}, "height_of_its_Mo_above_the_undisturbed_layer's_highest_heavy_atom_Å": 2.8, "bonded_neighbours_Å": {"W77": "H148 2.04, C140 2.22, 10 W at 2.69 to 3.20", "W78": "N131 2.33, 10 W at 2.68 to 3.22", "C140": "H149 1.13, H150 1.15, C141 1.55, W77 2.22, W73 2.48, W76 2.55", "H148": "W82 1.89, W81 1.99, W77 2.04"}, "bader_charges_e": {"W77": 0.37, "W78": 0.21, "C140": -0.46, "H148": -0.49}, "work_function_eV": 2.88, "dipole_e_Å": 1.77}], "positions_Å": {"the reaction's top": "W77 10.04 4.40 12.75; W78 9.94 7.09 12.73; Mo139 9.43 4.40 19.39; C140 9.52 4.25 15.17; C141 10.57 3.78 16.15; C142 10.02 3.27 17.47; C143 8.63 3.08 17.70; C144 8.17 2.56 18.94; C145 9.10 2.21 19.95; C146 10.48 2.41 19.73; C147 10.93 2.95 18.50; H148 9.79 5.40 14.24; H149 8.85 3.42 14.90; H150 8.87 4.98 15.65; H151 11.28 4.57 16.38; H152 11.17 2.99 15.69; H153 7.91 3.33 16.93; H154 7.11 2.41 19.10; H155 8.75 1.81 20.90; H156 11.19 2.17 20.51; H157 11.99 3.11 18.34; C158 12.45 8.05 19.31; C159 12.10 6.57 19.23; C160 10.69 6.28 19.66; C161 9.60 6.59 18.80; C162 8.26 6.35 19.20; C163 8.00 5.81 20.48; C164 9.07 5.49 21.35; C165 10.41 5.73 20.94; H166 13.48 8.24 18.99; H167 11.79 8.64 18.67; H168 12.33 8.43 20.33; H169 12.79 5.98 19.85; H170 12.24 6.22 18.20; H171 9.81 7.00 17.82; H172 7.45 6.58 18.53; H173 6.98 5.60 20.78; H174 8.87 5.05 22.32; H175 11.23 5.47 21.60"}, "notes_on_the_results": {"doubts": ["The search moved inhibitors by up to 2.6 Å across the face, and the energies include that. No barrier to those moves was calculated, so the layer may block more than this shows."]}}], "not_searched": ["No attack on the inhibitor was searched, since none of the usual sorts suits it and this precursor."], "rates": {"celsius": [150, 250, 350], "gas_pressure_Pa": 10, "log10_collisions_with_a_site_per_second": [4.2, 4.1, 4.1], "the_whole_molecule": {"vibrations": "estimated", "entropy_of_adsorption_J_per_mol_K_at_250_C_and_1_bar": -202, "desorption": {"log10_prefactor_per_second_at_250_C": 18.4, "arrhenius_activation_energy_eV_at_250_C": {"r²SCAN+rVV10": 0.7, "rev-vdW-DF2": 0.57, "optB88-vdW": 0.87}, "log10_rate_constant_per_second": {"r²SCAN+rVV10": [10.0, 11.7, 12.7], "rev-vdW-DF2": [11.6, 13.0, "at once"], "optB88-vdW": [8.1, 10.1, 11.4], "spread": [3.5, 2.9, null]}}, "log10_share_of_sites_taken_if_it_did_not_react": {"r²SCAN+rVV10": [-5.9, -7.5, -8.7], "rev-vdW-DF2": [-7.5, -8.8, -9.7], "optB88-vdW": [-3.9, -6.0, -7.3], "spread": [3.6, 2.8, 2.4]}}, "reactions": [{"equation": "Mo(PhEt)₂ → C₁₆H₁₉Mo* + H*, by C–H scission", "note": "By r²SCAN+rVV10 at 350 °C its H could return within a second, so its rate holds only if that H is carried off.", "vibrations": "estimated", "over_its_transition_state_from_the_bound_molecule": {"log10_prefactor_per_second_at_250_C": 12.7, "arrhenius_activation_energy_eV_at_250_C": {"r²SCAN+rVV10": 1.14, "rev-vdW-DF2": 1.17, "optB88-vdW": 1.28}, "log10_rate_constant_per_second": {"r²SCAN+rVV10": [-0.9, 1.7, 3.4], "rev-vdW-DF2": [-1.2, 1.4, 3.2], "optB88-vdW": [-2.5, 0.4, 2.4], "spread": [1.6, 1.3, 1.0]}}, "log10_reverse_rate_constant_per_second": {"r²SCAN+rVV10": [-4.3, -1.0, 1.3], "rev-vdW-DF2": [-1.8, 1.0, 3.0], "optB88-vdW": [-1.2, 1.6, 3.4], "spread": [3.1, 2.6, 2.1]}, "log10_chance_that_a_colliding_molecule_reacts_before_it_leaves": {"r²SCAN+rVV10": [-11.0, -10.0, -9.3], "rev-vdW-DF2": [-12.9, -11.5, -10.6], "optB88-vdW": [-10.6, -9.7, -9.0], "spread": [2.3, 1.8, 1.6]}, "log10_rate_per_site_per_second": {"r²SCAN+rVV10": [-6.8, -5.9, -5.2], "rev-vdW-DF2": [-8.7, -7.4, -6.5], "optB88-vdW": [-6.4, -5.6, -5.0], "spread": [2.3, 1.8, 1.5]}}]}, "notes_on_the_results": {"doubts": ["The relaxation of the free precursor ran out of steps, with a largest force of 0.04 eV/Å."]}}, "on_the_layer_with_one_molecule_missing": {"doubts": ["Some of these results are doubtful; see the notes after them."], "the_layer_alone": {"room_above_the_roomiest_site_Å": 4.9, "work_function_eV": 3.68, "dipole_e_Å": 1.12}, "binding": {"doubts": ["Some of these results are doubtful; see the notes after them."], "value": {"quantity": "adsorption energy of the whole precursor, which is negative where it binds", "eV": {"r²SCAN+rVV10": -3.01, "optB88-vdW": -2.61, "rev-vdW-DF2": -2.42}, "agreement": "The slab's 3 methods with dispersion agree on the sign, and span 0.59 eV, or 20% of r²SCAN+rVV10's value."}, "held_by": "bonding of its Mo to the face's W, bonding of its C to the face's W and bonding of its H to the face's W", "shortest_distances_Å": {"its C to the face's W": 2.22, "its Mo to the face's W": 2.44}, "height_of_its_Mo_above_the_undisturbed_layer's_highest_heavy_atom_Å": -1.6, "bader_charge_of_the_bound_molecule_e": -1.05, "notes_on_the_results": {"doubts": ["The bound precursor comes within 2.5 Å of its periodic image, so its energy includes that contact."]}}, "reactions": [{"sort": "scission of one of its C–H bonds", "equation": "Mo(PhEt)₂ → C₁₆H₁₉Mo* + H*, by C–H scission", "outcome": "DFT converged a saddle, which in the learned potential leads from the whole precursor to the products. On the way in between the inhibitors, the potential found no hump that lay above both its own top of the reaction and a level 1.1 eV under the gas.", "values": [{"quantity": "energy of the saddle, from the layer and the gas apart", "eV": {"r²SCAN+rVV10": -2.48, "optB88-vdW": -1.73, "rev-vdW-DF2": -1.9}, "agreement": "The slab's 3 methods with dispersion agree on the sign, and span 0.75 eV, or 30% of r²SCAN+rVV10's value."}, {"quantity": "barrier, from the bound precursor to the saddle", "eV": {"r²SCAN+rVV10": 0.53, "optB88-vdW": 0.87, "rev-vdW-DF2": 0.52}, "agreement": "The slab's 3 methods with dispersion span 0.35 eV, or 66% of r²SCAN+rVV10's value."}, {"quantity": "that top less the same reaction's on the clean face, each from its own reactants apart, in its own cell and at its own best site, which needn't be the same one", "eV": {"r²SCAN+rVV10": 1.84, "optB88-vdW": 1.7, "rev-vdW-DF2": 1.81}, "agreement": "The slab's 3 methods with dispersion agree on the sign, and span 0.14 eV, or 8% of r²SCAN+rVV10's value."}, {"quantity": "reaction energy with all the products on the surface, from the layer and the gas apart", "eV": {"r²SCAN+rVV10": -3.6, "optB88-vdW": -2.75, "rev-vdW-DF2": -2.92}, "agreement": "The slab's 3 methods with dispersion agree on the sign, and span 0.85 eV, or 24% of r²SCAN+rVV10's value."}], "states": [{"state": "the reaction's top", "energy_eV": -2.48, "lengths_Å": {"C134–H144": 1.37, "H144–W64": 1.82, "C134–W64": 2.32}, "height_of_its_Mo_above_the_undisturbed_layer's_highest_heavy_atom_Å": -1.5, "bonded_neighbours_Å": {"W64": "H144 1.82, C134 2.32, 10 W at 2.67 to 3.16", "C134": "H144 1.37, C133 1.45, C135 1.49, W64 2.32, W84 2.66, Mo112 2.62", "H144": "C134 1.37, W64 1.82"}, "bader_charges_e": {"W64": 0.19, "C134": -0.38, "H144": -0.12}, "work_function_eV": 3.12, "dipole_e_Å": 1.58}, {"state": "the products on the surface", "energy_eV": -3.6, "lengths_Å": {"C134–H144": 3.13, "H144–W64": 2.02, "C134–W64": 2.31}, "height_of_its_Mo_above_the_undisturbed_layer's_highest_heavy_atom_Å": -1.5, "bonded_neighbours_Å": {"W64": "H144 2.02, C134 2.31, 10 W at 2.68 to 3.18", "C134": "C133 1.45, C135 1.48, W64 2.31, W84 2.38, Mo112 2.41", "H144": "W65 1.90, W64 2.02, W82 2.07"}, "bader_charges_e": {"W64": 0.33, "C134": -0.54, "H144": -0.5}, "work_function_eV": 3.05, "dipole_e_Å": 1.63}], "positions_Å": {"the reaction's top": "W64 2.29 3.81 12.68; W66 5.48 -3.30 12.60; W67 5.23 -0.54 12.78; W68 4.99 2.21 12.75; W78 2.87 -4.37 12.66; W83 2.68 -1.64 12.78; W84 2.40 1.14 12.70; Mo112 3.85 0.46 14.73; C113 1.02 -3.26 16.99; C114 1.08 -2.48 15.67; C115 2.46 -2.03 15.33; C116 3.32 -2.91 14.55; C117 4.75 -2.49 14.47; C118 5.16 -1.33 15.26; C119 4.39 -0.92 16.39; C120 3.01 -1.12 16.29; H121 1.30 -2.63 17.83; H122 1.71 -4.11 16.96; H123 0.02 -3.65 17.17; H124 0.70 -3.15 14.87; H125 0.43 -1.61 15.73; H126 3.17 -4.01 14.74; H127 5.46 -3.39 14.62; H128 6.22 -1.19 15.31; H129 4.83 -0.41 17.23; H130 2.34 -0.69 17.03; C131 0.07 4.47 16.10; C132 0.38 2.99 15.82; C133 1.84 2.67 15.89; C134 2.70 2.82 14.74; C135 4.14 2.51 14.96; C136 4.61 2.18 16.29; C137 3.72 2.19 17.37; C138 2.36 2.40 17.16; H139 -1.00 4.66 15.99; H140 0.61 5.11 15.39; H141 0.38 4.74 17.11; H142 -0.17 2.37 16.54; H143 -0.04 2.71 14.83; H144 2.76 4.15 14.41; H145 4.85 3.27 14.35; H146 5.67 2.06 16.45; H147 4.09 1.99 18.37; H148 1.68 2.35 18.00"}}], "not_searched": ["No further reaction was searched, since in the learned potential the precursor reacts freely with the face itself."], "rates": {"celsius": [150, 250, 350], "gas_pressure_Pa": 10, "log10_collisions_with_a_site_per_second": [4.2, 4.1, 4.1], "the_whole_molecule": {"vibrations": "estimated", "entropy_of_adsorption_J_per_mol_K_at_250_C_and_1_bar": -183, "desorption": {"log10_prefactor_per_second_at_250_C": 17.5, "arrhenius_activation_energy_eV_at_250_C": {"r²SCAN+rVV10": 3.03, "rev-vdW-DF2": 2.44, "optB88-vdW": 2.63}, "log10_rate_constant_per_second": {"r²SCAN+rVV10": [-18.7, -11.7, -7.1], "rev-vdW-DF2": [-11.7, -6.1, -2.3], "optB88-vdW": [-13.9, -7.9, -3.8], "spread": [7.0, 5.6, 4.8]}}, "log10_share_of_sites_taken_if_it_did_not_react": {"r²SCAN+rVV10": [0.0, 0.0, 0.0], "rev-vdW-DF2": [0.0, 0.0, 0.0], "optB88-vdW": [0.0, 0.0, 0.0], "spread": [0.0, 0.0, 0.0]}}, "reactions": [{"equation": "Mo(PhEt)₂ → C₁₆H₁₉Mo* + H*, by C–H scission", "vibrations": "estimated", "over_its_transition_state_from_the_bound_molecule": {"log10_prefactor_per_second_at_250_C": 10.7, "arrhenius_activation_energy_eV_at_250_C": {"r²SCAN+rVV10": 0.38, "rev-vdW-DF2": 0.37, "optB88-vdW": 0.72}, "log10_rate_constant_per_second": {"r²SCAN+rVV10": [6.2, 7.1, 7.7], "rev-vdW-DF2": [6.4, 7.2, 7.8], "optB88-vdW": [2.1, 3.8, 4.9], "spread": [4.3, 3.4, 2.9]}}, "log10_reverse_rate_constant_per_second": {"r²SCAN+rVV10": [-1.1, 1.5, 3.2], "rev-vdW-DF2": [0.1, 2.5, 4.1], "optB88-vdW": [0.1, 2.4, 4.0], "spread": [1.2, 1.0, 0.9]}, "log10_chance_that_a_colliding_molecule_reacts_before_it_leaves": {"r²SCAN+rVV10": [0.0, 0.0, 0.0], "rev-vdW-DF2": [0.0, 0.0, 0.0], "optB88-vdW": [0.0, 0.0, 0.0], "spread": [0.0, 0.0, 0.0]}, "log10_rate_per_site_per_second": {"r²SCAN+rVV10": [4.2, 4.1, 4.1], "rev-vdW-DF2": [4.2, 4.1, 4.1], "optB88-vdW": [2.1, 3.6, 4.0], "spread": [2.1, 0.5, 0.1]}}]}, "notes_on_the_results": {"doubts": ["The relaxation of the free precursor ran out of steps, with a largest force of 0.04 eV/Å."]}}, "run_times": ["annealing of the layer with the learned potential PET-MAD and D3(BJ), 2 runs (111 to 138 atoms): 245 to 352 s each on 16 vCPUs (AMD EPYC).", "search for the precursor's poses on the layer with the learned potential PET-MAD and D3(BJ), 2 runs (148 to 175 atoms): 867 to 1,166 s each on 16 vCPUs (AMD EPYC).", "search for the precursor's reaction in the layer with the learned potential PET-MAD and D3(BJ), 2 runs (148 to 175 atoms): 2,713 to 4,004 s each on 16 vCPUs (AMD EPYC).", "r²SCAN+rVV10 relaxation of a molecule in the DFT code, with the learned potential PET-MAD choosing the steps, 2 runs (37 atoms): 326 to 359 s each on 16 vCPUs (AMD EPYC).", "r²SCAN+rVV10 single point of a molecule in the DFT code, with a search for lower electronic states (37 atoms): 54 s on 16 vCPUs (AMD EPYC).", "r²SCAN+rVV10 relaxation, with the learned potential PET-MAD choosing the steps, 12 runs (111 to 175 atoms): 76 to 1,113 s each on 16 vCPUs (AMD EPYC, Intel Xeon).", "anneals by molecular dynamics, and relaxations with a learned potential, and not DFT, 5 runs (148 to 175 atoms): 95 to 157 s each on one shared H100.", "r²SCAN+rVV10 single point, with a search for lower electronic states, 8 runs (111 to 175 atoms): 1,090 to 1,761 s each on 16 vCPUs (AMD EPYC, Intel Xeon).", "r²SCAN+rVV10 search for a saddle in the DFT code, with the learned potential PET-MAD choosing the steps, 3 runs (148 to 175 atoms): 551 to 1,027 s each on 16 vCPUs (AMD EPYC, Intel Xeon).", "rev-vdW-DF2 single point, with a search for lower electronic states, 8 runs (111 to 175 atoms): 447 to 1,284 s each on 16 vCPUs (AMD EPYC, Intel Xeon).", "optB88-vdW single point, with a search for lower electronic states, 8 runs (111 to 175 atoms): 446 to 1,282 s each on 16 vCPUs (AMD EPYC, Intel Xeon).", "rev-vdW-DF2 single point of a molecule in the DFT code, with a search for lower electronic states (37 atoms): 45 s on 16 vCPUs (Intel Xeon).", "optB88-vdW single point of a molecule in the DFT code, with a search for lower electronic states (37 atoms): 25 s on 16 vCPUs (AMD EPYC)."]}